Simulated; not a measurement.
{"formula": "In8As7P", "space_group": "F-43m", "property": "point defect", "of": {"defect": "O on As's site", "site": ["As", "4a", 0, 0, 0]}, "method": {"name": "HSE06 supercell at one k-point, with the atoms held where r²SCAN+rVV10 left them after a search in PBEsol, and corrected for its size", "program": "VASP 6.6.1, with our DFT code for the band gap and the permittivities, and pydefect 0.10.1 for the correction", "known_error": "Twenty donors' levels were 0.13 eV from measured ones on average, but the eight deeper than 0.1 eV were 0.3 off and the worst 1.2."}, "notes": ["A shallow level's depth isn't the hybrid's own, since the model takes its mass and permittivity from the study in r²SCAN."], "caution": "Some of these results are doubtful; see the notes after them.", "structure": {"cell": {"a": 12.114}, "sites": [["In", "16e", 0.1251, 0.1251, 0.1251], ["In", "16e", 0.6228, 0.6228, 0.6228], ["As", "4a", 0, 0, 0], ["As", "24g", 0.5004, 0.25, 0.25], ["P", "4b", 0.5, 0.5, 0.5]], "relaxed_in": "r²SCAN+rVV10", "starting_structure": "an ordered model of a disordered alloy, made by putting other elements into a structure from the Materials Project or the Crystallography Open Database and relaxing it with the learned potential PET-OMat"}, "values": {"host_band_gap_eV": 0.53, "stable_charges": [1, 0], "further_charges_may_be_stable": true, "transition_levels": [{"charges": "+1/0", "above_valence_band_eV": 0.53, "below_conduction_band_eV": 0.0, "kind": "shallow donor"}]}, "ground_state": {"method": "r²SCAN+rVV10", "program": "our DFT code", "energy_above_hull_meV_per_atom": 2, "magnetic_order": "none"}, "notes_on_the_results": {"notes": ["Charges from +1 to −1 were calculated, in a supercell of 64 atoms whose images lie 12.1 Å apart. There, at one mean-value k-point, away from Γ, VASP relaxed nine defect structures with PBEsol, and then, with r²SCAN+rVV10, the best at each charge that the defect held. A relaxation stops, often at its first step in the second functional, once it is predicted to gain under 4 meV more in the first or 8 meV in the second, and that gain is counted. One that runs out of steps may have up to 50 meV left. The size correction (after Kumagai and Oba) uses a static permittivity of 14.5, from our DFT code's perturbation theory with r²SCAN. That functional gives this crystal a direct gap of only 0.26 eV, so the permittivity is a rough one, from a coarse k-mesh that avoids the points of high symmetry. Of two sites it is on the one that is lowest at a charge of +1, by 0.10 eV in PBEsol. Its other charges were started only there, and on another site its levels may differ.", "VASP then ran HSE06 on two of the defect's structures and on the perfect cell, with the atoms held. Those are the states that were stable in r²SCAN or might become so, and the hybrid hasn't tested any other charge. The valence-band top is the perfect cell's highest level, moved by r²SCAN's step from its k-point to the true top, and the gap of 0.5 eV is HSE06's by our DFT code.", "As the Fermi level rises through the gap, the defect's charge goes from +1 to 0. (+1/0) is shallow: no deeper state of its electron was found, and a hydrogen-like model with a calculated band mass of 0.051 free-electron masses binds it by under 0.01 eV. No negative state was found to be stable in the gap.", "Counting from the valence-band top, the study from r²SCAN+rVV10's energies, in the same gap, has (+1/0) shallow, under 0.01 eV from the conduction-band bottom by a hydrogen-like model.", "At a charge of +1, it has 4 In at 2.34 Å, where As had 4 In at 2.63 Å.", "A DX centre isn't ruled out, since the search has missed that deep state of charge −1 in other such donors. With so narrow a gap in r²SCAN the bands are far from parabolic, so the band mass is rough, and so is a shallow level's depth. Only the nearest neighbours are listed, so longer bonds may be left out.", "The remaining notes are on the crystal's structure and ground state.", "In r²SCAN+rVV10, a gap as narrow as this crystal's is often half the real one, or less."]}, "run_times": {"this_property": ["Our DFT code, r²SCAN single point, 2 runs (16 atoms): 9 s (3×3×3 k-mesh) and 18 s (5×5×5 k-mesh) on 4 vCPUs (AMD EPYC).", "Our DFT code, r²SCAN single point with band energies (16 atoms, 4×4×4 k-mesh, bands at 32 k-points): 14 s on 16 vCPUs (AMD EPYC).", "Our DFT code, r²SCAN single point with band energies, 3 runs (16 atoms, 4×4×4 k-mesh): from 13 s (bands at 2 k-points) to 17 s (bands at 4 k-points) on 4 vCPUs (AMD EPYC), summing to 45 s.", "Our DFT code, HSE06 single point (16 atoms, 4×4×4 k-mesh): 1.7 min on 16 vCPUs (AMD EPYC).", "Our DFT code, HSE06 single point with band energies (16 atoms, 4×4×4 k-mesh, bands at 2 k-points): 2.8 min on 16 vCPUs (AMD EPYC).", "Our DFT code, r²SCAN DFPT permittivity and Born charges with their ground state (16 atoms, 3×3×3 k-mesh): 91 s on 16 vCPUs (AMD EPYC).", "Our DFT code, r²SCAN DFPT Γ-point phonons with their ground state (16 atoms, 3×3×3 k-mesh): 12 min on 16 vCPUs (AMD EPYC).", "pydefect, finite-size charge corrections, 10 runs: 2 to 3 s each on 4 vCPUs, summing to 21 s.", "Its runs, timed or not, include those on the perfect crystal, and the semilocal search for the defect's structures."]}}